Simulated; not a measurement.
{"formula": "Sr3Fe2IrO9", "space_group": "C2/m", "property": "altermagnetism and spin splitting", "method": {"name": "r²SCAN+U (U = 2.5 eV on Fe)", "program": "dft", "known_error": "Its classing of a given order agreed with a second analysis for all 137 antiferromagnets in our tests, so it is as sure as the calculated order and structure."}, "notes": ["The values leave out spin–orbit coupling.", "The remaining notes are on the crystal's structure and ground state.", "The ground state's band edges weren't searched for again with spin–orbit coupling, so its gap with that may be too wide. The ground state's two gaps alone don't show whether spin–orbit coupling has inverted the bands.", "The magnetic orders were compared without spin–orbit coupling, which is strong on Ir, and can change which is lowest.", "r²SCAN+U can choose the wrong magnetic order, or give one to a crystal that really has none."], "caution": "The crystal's structure or ground state is in some doubt; see the notes after the results.", "structure": {"cell": {"a": 17.503, "b": 7.949, "c": 5.532, "beta": 108.12}, "sites": [["Sr", "4g", 0, 0.2383, 0], ["Sr", "8j", 0.1602, 0.2441, 0.6584], ["Fe", "2c", 0, 0, 0.5], ["Fe", "2d", 0, 0.5, 0.5], ["Fe", "4i", 0.1636, 0, 0.1606], ["Ir", "4i", 0.3314, 0, 0.8341], ["O", "4h", 0, 0.256, 0.5], ["O", "4i", 0.077, 0, 0.301], ["O", "4i", 0.0944, 0, 0.8212], ["O", "4i", 0.239, 0, 0.5379], ["O", "4i", 0.2667, 0, 0.0593], ["O", "4i", 0.4017, 0, 0.6262], ["O", "4i", 0.4258, 0, 0.1327], ["O", "8j", 0.1694, 0.2573, 0.1686]], "relaxed_in": "r²SCAN+U (U = 2.5 eV on Fe)", "starting_structure": "a guess, made by putting other elements into another crystal's structure, and relaxing or resizing it with learned potentials"}, "values": {"is_altermagnet": false, "largest_spin_moment_within_a_sphere_μB": 3.89}, "ground_state": {"method": "r²SCAN+U", "program": "dft", "energy_above_hull_meV_per_atom": 0, "magnetic_order": "antiferromagnetic"}, "notes_on_the_results": {"notes": ["In the calculated order, spins are opposed in all of the Fe1–Fe3 pairs at 3.88 Å and in all of the Fe3–Ir pairs at 3.90 Å. An element's sites are numbered as they come in the structure. The real crystal's pattern can be another.", "It isn't an altermagnet, since a translation takes one spin's atoms to the other's, which makes the two spins' bands the same at every k-point. None of the orders that were searched is one.", "The remaining notes are on the crystal's structure and ground state.", "The crystal has moments on Ir, which has no U, and in our tests on such compounds the gap in r²SCAN+U was typically a third of HSE06's."]}}